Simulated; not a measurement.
{"formula": "NaClO4·H2O", "space_group": "C2/c", "property": "infrared spectrum", "method": {"name": "r²SCAN, from the harmonic vibrations at Γ and the Born charges", "program": "dft", "known_error": "In our tests of r²SCAN on 200 measured infrared and Raman lines of 41 crystals, half of the frequencies were within 1.6% and nine in ten within 7%, soft ones worst, but no intensity was compared with a measurement."}, "notes": ["By symmetry, the optical modes are 25Ag + 26Bg, seen in Raman spectra alone; and 27Au + 27Bu, seen in infrared spectra alone.", "Only a few kinds of bond are examined in naming a mode's motion, so it may also stretch others.", "The lines are at their harmonic, transverse frequencies. Stability away from Γ wasn't calculated. Intensities are areas, averaged over directions and for a mole of the formula as it's written. A relative one has the largest as 100, and is null where symmetry forbids the line. Brackets give the direction of the field that is absorbed. Only the main shares of the kinetic energy are given.", "Harmonic stretches of bonds to H lie several per cent above the real ones.", "The remaining notes are on the crystal's structure and ground state.", "The gap in r²SCAN is typically 20 to 30% too narrow, by our tests."], "caution": "Some of these results are doubtful; see the notes after them.", "structure": {"cell": {"a": 15.365, "b": 5.502, "c": 10.93, "beta": 109.79}, "sites": [["Na", "4c", 0.25, 0.25, 0], ["Na", "4e", 0, 0.5392, 0.25], ["H", "8f", 0.1072, 0.426, 0.5187], ["H", "8f", 0.1467, 0.3082, 0.422], ["Cl", "8f", 0.1274, 0.0262, 0.1962], ["O", "8f", 0.068, 0.1814, 0.6459], ["O", "8f", 0.0758, 0.2485, 0.1554], ["O", "8f", 0.1274, 0.4638, 0.4461], ["O", "8f", 0.1611, 0.0158, 0.3377], ["O", "8f", 0.2044, 0.0183, 0.1493]], "relaxed_in": "r²SCAN", "starting_structure": "a measured one from the Crystallography Open Database"}, "values": {"infrared_active_lines": 54, "strongest_line_cm-1": 1091, "its_intensity_km_per_mol": 526, "total_intensity_km_per_mol": 3912, "highest_polar_longitudinal_frequency_cm-1": 3759, "lines": [{"frequency_cm-1": 31, "symmetry": "Ag", "relative_intensity": null, "raman_active": true, "kinetic_energy": "O 68%, Cl 20%", "motion": "shifts ClO₄ groups"}, {"frequency_cm-1": 46, "symmetry": "Bu (⊥ b)", "relative_intensity": 0, "raman_active": false, "kinetic_energy": "O 79%"}, {"frequency_cm-1": 47, "symmetry": "Bg", "relative_intensity": null, "raman_active": true, "kinetic_energy": "O 69%, Cl 22%", "motion": "shifts ClO₄ groups"}, {"frequency_cm-1": 49, "symmetry": "Ag", "relative_intensity": null, "raman_active": true, "kinetic_energy": "O 78%, Cl 21%", "motion": "shifts ClO₄ groups"}, {"frequency_cm-1": 50, "symmetry": "Bg", "relative_intensity": null, "raman_active": true, "kinetic_energy": "O 87%", "motion": "turns ClO₄ groups"}, {"frequency_cm-1": 54, "symmetry": "Au (∥ b)", "relative_intensity": 0, "raman_active": false, "kinetic_energy": "O 69%, Cl 24%", "motion": "shifts ClO₄ groups"}, {"frequency_cm-1": 58, "symmetry": "Au (∥ b)", "relative_intensity": 1, "raman_active": false, "kinetic_energy": "O 88%", "motion": "turns ClO₄ groups"}, {"frequency_cm-1": 61, "symmetry": "Bu (⊥ b)", "relative_intensity": 0, "raman_active": false, "kinetic_energy": "O 84%", "motion": "turns ClO₄ groups"}, {"frequency_cm-1": 62, "symmetry": "Bg", "relative_intensity": null, "raman_active": true, "kinetic_energy": "O 81%"}, {"frequency_cm-1": 66, "symmetry": "Au (∥ b)", "relative_intensity": 0, "raman_active": false, "kinetic_energy": "O 75%"}, {"frequency_cm-1": 73, "symmetry": "Ag", "relative_intensity": null, "raman_active": true, "kinetic_energy": "O 82%, Cl 16%"}, {"frequency_cm-1": 75, "symmetry": "Bg", "relative_intensity": null, "raman_active": true, "kinetic_energy": "O 71%, Cl 21%", "motion": "shifts ClO₄ groups"}, {"frequency_cm-1": 79, "symmetry": "Bu (⊥ b)", "relative_intensity": 0, "raman_active": false, "kinetic_energy": "O 79%, Na 15%", "motion": "turns ClO₄ groups"}, {"frequency_cm-1": 83, "symmetry": "Au (∥ b)", "relative_intensity": 0, "raman_active": false, "kinetic_energy": "O 59%, Na 27%"}, {"frequency_cm-1": 88, "symmetry": "Ag", "relative_intensity": null, "raman_active": true, "kinetic_energy": "O 88%", "motion": "turns ClO₄ groups"}, {"frequency_cm-1": 89, "symmetry": "Bu (⊥ b)", "relative_intensity": 4, "raman_active": false, "kinetic_energy": "O 45%, Na 41%"}, {"frequency_cm-1": 94, "symmetry": "Bg", "relative_intensity": null, "raman_active": true, "kinetic_energy": "O 52%, Na 32%"}, {"frequency_cm-1": 101, "symmetry": "Ag", "relative_intensity": null, "raman_active": true, "kinetic_energy": "O 66%, Cl 21%", "motion": "shifts ClO₄ groups"}, {"frequency_cm-1": 101, "symmetry": "Bu (⊥ b)", "relative_intensity": 0, "raman_active": false, "kinetic_energy": "O 77%"}, {"frequency_cm-1": 107, "symmetry": "Au (∥ b)", "relative_intensity": 0, "raman_active": false, "kinetic_energy": "O 73%"}, {"frequency_cm-1": 122, "symmetry": "Bg", "relative_intensity": null, "raman_active": true, "kinetic_energy": "O 72%, Cl 23%", "motion": "shifts ClO₄ groups"}, {"frequency_cm-1": 129, "symmetry": "Au (∥ b)", "relative_intensity": 3, "raman_active": false, "kinetic_energy": "O 59%, Na 31%"}, {"frequency_cm-1": 135, "symmetry": "Bg", "relative_intensity": null, "raman_active": true, "kinetic_energy": "O 90%", "motion": "turns ClO₄ groups"}, {"frequency_cm-1": 136, "symmetry": "Ag", "relative_intensity": null, "raman_active": true, "kinetic_energy": "O 91%", "motion": "turns ClO₄ groups"}, {"frequency_cm-1": 144, "symmetry": "Bu (⊥ b)", "relative_intensity": 0, "raman_active": false, "kinetic_energy": "O 63%, Na 31%"}, {"frequency_cm-1": 161, "symmetry": "Ag", "relative_intensity": null, "raman_active": true, "kinetic_energy": "O 66%, Na 19%", "motion": "shifts H₂O groups"}, {"frequency_cm-1": 168, "symmetry": "Bg", "relative_intensity": null, "raman_active": true, "kinetic_energy": "O 84%", "motion": "shifts H₂O groups"}, {"frequency_cm-1": 169, "symmetry": "Au (∥ b)", "relative_intensity": 5, "raman_active": false, "kinetic_energy": "O 53%, Na 40%"}, {"frequency_cm-1": 171, "symmetry": "Bu (⊥ b)", "relative_intensity": 3, "raman_active": false, "kinetic_energy": "O 68%, H 19%", "motion": "shifts H₂O groups"}, {"frequency_cm-1": 173, "symmetry": "Au (∥ b)", "relative_intensity": 2, "raman_active": false, "kinetic_energy": "O 81%, H 15%", "motion": "shifts H₂O groups"}, {"frequency_cm-1": 176, "symmetry": "Ag", "relative_intensity": null, "raman_active": true, "kinetic_energy": "O 75%", "motion": "shifts H₂O groups"}, {"frequency_cm-1": 193, "symmetry": "Bu (⊥ b)", "relative_intensity": 2, "raman_active": false, "kinetic_energy": "Na 85%"}, {"frequency_cm-1": 194, "symmetry": "Bg", "relative_intensity": null, "raman_active": true, "kinetic_energy": "Na 52%, O 40%"}, {"frequency_cm-1": 202, "symmetry": "Au (∥ b)", "relative_intensity": 0, "raman_active": false, "kinetic_energy": "Na 54%, O 41%"}, {"frequency_cm-1": 206, "symmetry": "Bu (⊥ b)", "relative_intensity": 8, "raman_active": false, "kinetic_energy": "Na 64%, O 30%"}, {"frequency_cm-1": 207, "symmetry": "Ag", "relative_intensity": null, "raman_active": true, "kinetic_energy": "O 52%, Na 44%"}, {"frequency_cm-1": 208, "symmetry": "Au (∥ b)", "relative_intensity": 0, "raman_active": false, "kinetic_energy": "Na 58%, O 37%"}, {"frequency_cm-1": 212, "symmetry": "Ag", "relative_intensity": null, "raman_active": true, "kinetic_energy": "O 88%", "motion": "shifts H₂O groups"}, {"frequency_cm-1": 216, "symmetry": "Au (∥ b)", "relative_intensity": 5, "raman_active": false, "kinetic_energy": "Na 78%, O 18%"}, {"frequency_cm-1": 216, "symmetry": "Bg", "relative_intensity": null, "raman_active": true, "kinetic_energy": "O 62%, Na 28%", "motion": "shifts H₂O groups"}, {"frequency_cm-1": 219, "symmetry": "Bu (⊥ b)", "relative_intensity": 4, "raman_active": false, "kinetic_energy": "Na 82%, O 15%"}, {"frequency_cm-1": 245, "symmetry": "Bu (⊥ b)", "relative_intensity": 4, "raman_active": false, "kinetic_energy": "Na 51%, O 46%"}, {"frequency_cm-1": 249, "symmetry": "Bg", "relative_intensity": null, "raman_active": true, "kinetic_energy": "Na 52%, O 45%"}, {"frequency_cm-1": 269, "symmetry": "Bu (⊥ b)", "relative_intensity": 2, "raman_active": false, "kinetic_energy": "Na 51%, O 43%"}, {"frequency_cm-1": 272, "symmetry": "Au (∥ b)", "relative_intensity": 0, "raman_active": false, "kinetic_energy": "Na 49%, O 45%"}, {"frequency_cm-1": 379, "symmetry": "Ag", "relative_intensity": null, "raman_active": true, "kinetic_energy": "H 83%, O 17%", "motion": "turns H₂O groups"}, {"frequency_cm-1": 386, "symmetry": "Bu (⊥ b)", "relative_intensity": 25, "raman_active": false, "kinetic_energy": "H 79%, O 18%", "motion": "turns H₂O groups"}, {"frequency_cm-1": 386, "symmetry": "Bg", "relative_intensity": null, "raman_active": true, "kinetic_energy": "H 83%", "motion": "turns H₂O groups"}, {"frequency_cm-1": 397, "symmetry": "Au (∥ b)", "relative_intensity": 23, "raman_active": false, "kinetic_energy": "H 81%", "motion": "turns H₂O groups"}, {"frequency_cm-1": 443, "symmetry": "Au (∥ b)", "relative_intensity": 0, "raman_active": false, "kinetic_energy": "O 100%", "motion": "bends ClO₄ groups"}, {"frequency_cm-1": 444, "symmetry": "Bu (⊥ b)", "relative_intensity": 0, "raman_active": false, "kinetic_energy": "O 98%", "motion": "bends ClO₄ groups"}, {"frequency_cm-1": 444, "symmetry": "Ag", "relative_intensity": null, "raman_active": true, "kinetic_energy": "O 100%", "motion": "bends ClO₄ groups"}, {"frequency_cm-1": 445, "symmetry": "Bg", "relative_intensity": null, "raman_active": true, "kinetic_energy": "O 99%", "motion": "bends ClO₄ groups"}, {"frequency_cm-1": 474, "symmetry": "Bg", "relative_intensity": null, "raman_active": true, "kinetic_energy": "O 99%", "motion": "bends ClO₄ groups"}, {"frequency_cm-1": 476, "symmetry": "Au (∥ b)", "relative_intensity": 0, "raman_active": false, "kinetic_energy": "O 97%", "motion": "bends ClO₄ groups"}, {"frequency_cm-1": 478, "symmetry": "Bu (⊥ b)", "relative_intensity": 0, "raman_active": false, "kinetic_energy": "O 95%", "motion": "bends ClO₄ groups"}, {"frequency_cm-1": 480, "symmetry": "Ag", "relative_intensity": null, "raman_active": true, "kinetic_energy": "O 96%", "motion": "bends ClO₄ groups"}, {"frequency_cm-1": 555, "symmetry": "Au (∥ b)", "relative_intensity": 0, "raman_active": false, "kinetic_energy": "H 90%", "motion": "turns H₂O groups"}, {"frequency_cm-1": 561, "symmetry": "Bu (⊥ b)", "relative_intensity": 30, "raman_active": false, "kinetic_energy": "H 91%", "motion": "turns H₂O groups"}, {"frequency_cm-1": 588, "symmetry": "Ag", "relative_intensity": null, "raman_active": true, "kinetic_energy": "H 81%", "motion": "turns H₂O groups"}, {"frequency_cm-1": 594, "symmetry": "Bg", "relative_intensity": null, "raman_active": true, "kinetic_energy": "H 79%, O 15%", "motion": "turns H₂O groups"}, {"frequency_cm-1": 605, "symmetry": "Bu (⊥ b)", "relative_intensity": 27, "raman_active": false, "kinetic_energy": "O 62%, H 20%, Cl 19%", "motion": "bends ClO₄ groups"}, {"frequency_cm-1": 609, "symmetry": "Bg", "relative_intensity": null, "raman_active": true, "kinetic_energy": "O 74%, Cl 20%", "motion": "bends ClO₄ groups"}, {"frequency_cm-1": 612, "symmetry": "Au (∥ b)", "relative_intensity": 5, "raman_active": false, "kinetic_energy": "O 69%, Cl 20%", "motion": "bends ClO₄ groups"}, {"frequency_cm-1": 612, "symmetry": "Bu (⊥ b)", "relative_intensity": 17, "raman_active": false, "kinetic_energy": "O 50%, H 35%", "motion": "bends ClO₄ groups"}, {"frequency_cm-1": 619, "symmetry": "Ag", "relative_intensity": null, "raman_active": true, "kinetic_energy": "O 73%, Cl 18%", "motion": "bends ClO₄ groups"}, {"frequency_cm-1": 624, "symmetry": "Ag", "relative_intensity": null, "raman_active": true, "kinetic_energy": "O 70%, Cl 18%", "motion": "bends ClO₄ groups"}, {"frequency_cm-1": 626, "symmetry": "Au (∥ b)", "relative_intensity": 2, "raman_active": false, "kinetic_energy": "O 80%, Cl 19%", "motion": "bends ClO₄ groups"}, {"frequency_cm-1": 627, "symmetry": "Ag", "relative_intensity": null, "raman_active": true, "kinetic_energy": "O 72%, Cl 21%", "motion": "bends ClO₄ groups"}, {"frequency_cm-1": 627, "symmetry": "Bu (⊥ b)", "relative_intensity": 2, "raman_active": false, "kinetic_energy": "O 79%, Cl 19%", "motion": "bends ClO₄ groups"}, {"frequency_cm-1": 628, "symmetry": "Bg", "relative_intensity": null, "raman_active": true, "kinetic_energy": "O 79%, Cl 18%", "motion": "bends ClO₄ groups"}, {"frequency_cm-1": 629, "symmetry": "Au (∥ b)", "relative_intensity": 9, "raman_active": false, "kinetic_energy": "O 57%, H 28%", "motion": "bends ClO₄ groups"}, {"frequency_cm-1": 641, "symmetry": "Bg", "relative_intensity": null, "raman_active": true, "kinetic_energy": "O 70%, Cl 16%", "motion": "bends ClO₄ groups"}, {"frequency_cm-1": 651, "symmetry": "Bu (⊥ b)", "relative_intensity": 18, "raman_active": false, "kinetic_energy": "O 50%, H 38%", "motion": "bends ClO₄ groups"}, {"frequency_cm-1": 670, "symmetry": "Au (∥ b)", "relative_intensity": 4, "raman_active": false, "kinetic_energy": "H 57%, O 37%", "motion": "turns H₂O groups"}, {"frequency_cm-1": 691, "symmetry": "Bg", "relative_intensity": null, "raman_active": true, "kinetic_energy": "H 89%", "motion": "turns H₂O groups"}, {"frequency_cm-1": 694, "symmetry": "Ag", "relative_intensity": null, "raman_active": true, "kinetic_energy": "H 79%, O 19%", "motion": "turns H₂O groups"}, {"frequency_cm-1": 960, "symmetry": "Ag", "relative_intensity": null, "raman_active": true, "kinetic_energy": "O 99%", "motion": "stretches Cl–O symmetrically"}, {"frequency_cm-1": 961, "symmetry": "Au (∥ b)", "relative_intensity": 0, "raman_active": false, "kinetic_energy": "O 99%", "motion": "stretches Cl–O symmetrically"}, {"frequency_cm-1": 961, "symmetry": "Bu (⊥ b)", "relative_intensity": 1, "raman_active": false, "kinetic_energy": "O 99%", "motion": "stretches Cl–O symmetrically"}, {"frequency_cm-1": 961, "symmetry": "Bg", "relative_intensity": null, "raman_active": true, "kinetic_energy": "O 100%", "motion": "stretches Cl–O symmetrically"}, {"frequency_cm-1": 1086, "symmetry": "Ag", "relative_intensity": null, "raman_active": true, "kinetic_energy": "O 57%, Cl 43%", "motion": "stretches Cl–O antisymmetrically"}, {"frequency_cm-1": 1091, "symmetry": "Bu (⊥ b)", "relative_intensity": 100, "raman_active": false, "kinetic_energy": "O 56%, Cl 43%", "motion": "stretches Cl–O antisymmetrically"}, {"frequency_cm-1": 1092, "symmetry": "Au (∥ b)", "relative_intensity": 4, "raman_active": false, "kinetic_energy": "O 57%, Cl 43%", "motion": "stretches Cl–O antisymmetrically"}, {"frequency_cm-1": 1107, "symmetry": "Bg", "relative_intensity": null, "raman_active": true, "kinetic_energy": "O 56%, Cl 44%", "motion": "stretches Cl–O antisymmetrically"}, {"frequency_cm-1": 1116, "symmetry": "Ag", "relative_intensity": null, "raman_active": true, "kinetic_energy": "O 56%, Cl 44%", "motion": "stretches Cl–O antisymmetrically"}, {"frequency_cm-1": 1120, "symmetry": "Bu (⊥ b)", "relative_intensity": 20, "raman_active": false, "kinetic_energy": "O 56%, Cl 43%", "motion": "stretches Cl–O antisymmetrically"}, {"frequency_cm-1": 1134, "symmetry": "Au (∥ b)", "relative_intensity": 96, "raman_active": false, "kinetic_energy": "O 55%, Cl 44%", "motion": "stretches Cl–O antisymmetrically"}, {"frequency_cm-1": 1136, "symmetry": "Bu (⊥ b)", "relative_intensity": 96, "raman_active": false, "kinetic_energy": "O 57%, Cl 43%", "motion": "stretches Cl–O antisymmetrically"}, {"frequency_cm-1": 1139, "symmetry": "Bg", "relative_intensity": null, "raman_active": true, "kinetic_energy": "O 57%, Cl 43%", "motion": "stretches Cl–O antisymmetrically"}, {"frequency_cm-1": 1156, "symmetry": "Au (∥ b)", "relative_intensity": 9, "raman_active": false, "kinetic_energy": "O 56%, Cl 44%", "motion": "stretches Cl–O antisymmetrically"}, {"frequency_cm-1": 1168, "symmetry": "Ag", "relative_intensity": null, "raman_active": true, "kinetic_energy": "O 55%, Cl 44%", "motion": "stretches Cl–O antisymmetrically"}, {"frequency_cm-1": 1170, "symmetry": "Bg", "relative_intensity": null, "raman_active": true, "kinetic_energy": "O 56%, Cl 44%", "motion": "stretches Cl–O antisymmetrically"}, {"frequency_cm-1": 1638, "symmetry": "Bg", "relative_intensity": null, "raman_active": true, "kinetic_energy": "H 93%", "motion": "bends H₂O groups"}, {"frequency_cm-1": 1640, "symmetry": "Ag", "relative_intensity": null, "raman_active": true, "kinetic_energy": "H 93%", "motion": "bends H₂O groups"}, {"frequency_cm-1": 1644, "symmetry": "Au (∥ b)", "relative_intensity": 22, "raman_active": false, "kinetic_energy": "H 93%", "motion": "bends H₂O groups"}, {"frequency_cm-1": 1645, "symmetry": "Bu (⊥ b)", "relative_intensity": 9, "raman_active": false, "kinetic_energy": "H 92%", "motion": "bends H₂O groups"}, {"frequency_cm-1": 3629, "symmetry": "Ag", "relative_intensity": null, "raman_active": true, "kinetic_energy": "H 95%", "motion": "stretches O–H"}, {"frequency_cm-1": 3631, "symmetry": "Bg", "relative_intensity": null, "raman_active": true, "kinetic_energy": "H 95%", "motion": "stretches O–H"}, {"frequency_cm-1": 3634, "symmetry": "Bu (⊥ b)", "relative_intensity": 33, "raman_active": false, "kinetic_energy": "H 95%", "motion": "stretches O–H"}, {"frequency_cm-1": 3634, "symmetry": "Au (∥ b)", "relative_intensity": 65, "raman_active": false, "kinetic_energy": "H 95%", "motion": "stretches O–H"}, {"frequency_cm-1": 3746, "symmetry": "Ag", "relative_intensity": null, "raman_active": true, "kinetic_energy": "H 94%", "motion": "stretches O–H"}, {"frequency_cm-1": 3746, "symmetry": "Bu (⊥ b)", "relative_intensity": 78, "raman_active": false, "kinetic_energy": "H 94%", "motion": "stretches O–H"}, {"frequency_cm-1": 3751, "symmetry": "Bg", "relative_intensity": null, "raman_active": true, "kinetic_energy": "H 94%", "motion": "stretches O–H"}, {"frequency_cm-1": 3756, "symmetry": "Au (∥ b)", "relative_intensity": 0, "raman_active": false, "kinetic_energy": "H 94%", "motion": "stretches O–H"}]}, "ground_state": {"method": "r²SCAN", "program": "dft", "energy_above_hull_meV_per_atom": 46, "magnetic_order": "none"}, "notes_on_the_results": {"notes": ["The second strongest line, at 1134 cm⁻¹, is 96% as strong as the strongest, so a small error could make them change places.", "The Born charges, as means over directions and each element's atoms, are 1.13 for Na, 0.49 for H, 3.22 for Cl and −1.07 for O. A line's dipole needn't follow from the mean Born charges, since their principal values run from 0.28 to 0.85 for H and from −2.00 to −0.65 for O.", "The lowest vibration at Γ, at 31 cm⁻¹, is too near zero to tell whether the crystal would distort."]}, "run_times": {"this_property": ["r²SCAN DFPT Γ-point phonons, permittivity and Born charges with their ground state (36 atoms, 24 k-points, further k-points of its own for the field's response): 85 s on 16 vCPUs (AMD EPYC)."]}}